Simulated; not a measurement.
{"formula": "Tl2GaTiCl6", "space_group": "P-1", "property": "effective masses", "method": {"name": "r²SCAN+U+rVV10 without spin–orbit coupling or phonons, as the bare bands' conductivity masses, averaged over each edge's carriers at 300 K", "program": "The DFT code and BoltzTraP2 26.3.1"}, "notes": ["A carrier's mass is the harmonic mean over directions.", "The distance to the next band is the least at one k-point, among the states within 0.1 eV of the edge.", "A density-of-states mass is that of one band with both spins which would hold as many carriers.", "The moments are held in their order, which a real crystal may have lost at 300 K. Another order, even of nearly the same energy, can halve or double a heavy mass.", "These masses can depend strongly on the U, and with the same U two codes differed by a quarter in one of our tests. Real carriers in such a crystal may hop as small polarons, which are left out.", "Coordinates of k are in the reciprocal axes of the conventional cell.", "The remaining notes are on the crystal's structure and ground state.", "In our tests on five chlorides and bromides, the gap in r²SCAN with a U was up to 1.5 eV too narrow.", "r²SCAN+U+rVV10 can choose the wrong magnetic order, or give one to a crystal that really has none.", "A U can give moments to a compound with one d electron that really has none, as it does the metal SrVO₃, and VO₂, whose ions really pair.", "With a U, an order of the d orbitals can distort a crystal far more than it really does."], "caution": "Some of these results are doubtful; see the notes after them.", "values": {"electron_mass_mₑ": 2.7, "electron_masses_by_direction_mₑ": {"at 8° from [101]": 1.5, "at 16° from [10−1]": 2.8, "at 16° from the normal to the ac plane": 10}, "electron_density_of_states_mass_mₑ": 1.7, "effective_density_of_conduction_states_at_300_K_per_cm3": 5.5e+19, "conduction_bottom_at": "zone-boundary point k = (0, 0.5, 0)", "distance_to_the_next_conduction_band_of_its_spin_eV": 0.03, "distance_to_the_conduction_bottom_of_the_other_spin_eV": 0.64, "hole_mass_mₑ": 4.1, "hole_masses_by_direction_mₑ": {"at 9° from [110]": 2.2, "at 10° from [1−10]": 4.4, "at 4° from the normal to the ab plane": 18}, "hole_density_of_states_mass_mₑ": 3.6, "effective_density_of_valence_states_at_300_K_per_cm3": 1.7e+20, "valence_top_at": "near k = (0.53, 0.55, 0.27)", "distance_to_the_next_valence_band_of_its_spin_eV": 0.63, "distance_to_the_valence_top_of_the_other_spin_eV": 0.63}, "structure": {"cell": {"a": 6.913, "b": 6.966, "c": 7.02, "alpha": 66.08, "beta": 66.27, "gamma": 66.27}, "sites": [["Tl", "2i", 0.2518, 0.2426, 0.2542], ["Ga", "1a", 0, 0, 0], ["Ti", "1h", 0.5, 0.5, 0.5], ["Cl", "2i", 0.1862, 0.3543, 0.6958], ["Cl", "2i", 0.2966, 0.8115, 0.6508], ["Cl", "2i", 0.3559, 0.708, 0.1883]], "relaxed_in": "r²SCAN+U+rVV10 (U = 1.4 eV on Ti)", "starting_structure": "a calculated one from the Alexandria database"}, "ground_state": {"method": "r²SCAN+U+rVV10", "program": "dft", "energy_above_hull_meV_per_atom": 62, "magnetic_order": "ferromagnetic", "kind_of_order_is_decided_in_this_method": false}, "notes_on_the_results": {"notes": ["The remaining notes are on the crystal's structure and ground state.", "The crystal's relaxation began in space group R-3 with 10 atoms in the primitive cell, and didn't keep that symmetry.", "The magnetic order is undecided, since the lowest states are too close to rank with confidence.", "The gap depends on the order: in r²SCAN+U+rVV10 and on the same k-points, another state, with opposed spins and no net moment, has a gap that is 0.11 eV wider."], "on_the_method": {"known_error": "We have no test on magnets or on bands as narrow as its holes', whose masses depend strongly on the functional and the U, and whose real carriers often hop as small polarons."}}, "run_times": {"this_property": ["r²SCAN+U+rVV10 single point with band energies, 6 runs (10 atoms, 144 k-points, spin-polarised): from 20 s (bands at 1 k-point) to 60 s (bands at 320 k-points) on 16 vCPUs (Intel Xeon), summing to 4.2 min.", "BoltzTraP2, band interpolation and Boltzmann transport (10 atoms, 3 bands, 549 irreducible k-points): 5 s on 4 vCPUs (AMD EPYC).", "Together these used 67 vCPU-minutes."]}}